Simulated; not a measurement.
{"formula": "TiVPtZn", "space_group": "F-43m", "property": "plasma frequency and Fermi velocity", "method": {"name": "r²SCAN", "program": "The DFT code and BoltzTraP2 26.3.1", "known_error": "In our tests on 28 metals, its plasma frequencies missed the measured ones by 13% in the median and were mostly too high, most of all in the magnets Fe and FeSn, at 1.7 and 2.6 times the measured."}, "notes": ["BoltzTraP2 interpolated the bands from 1903 irreducible k-points. The sums over the Fermi surface are at 300 K, without spin–orbit coupling. The plasma frequency is Drude's, unscreened. All electrons are taken to have one mean free path λ, which isn't calculated. Correlations that make electrons heavier are left out.", "These are the figures of the magnetic order that is given, and can change much with that order.", "The remaining notes are on the crystal's structure and ground state.", "r²SCAN can give a metal moments that are too large, or that the real one lacks, and can choose the wrong order."], "caution": "Some of these results are doubtful; see the notes after them.", "structure": {"cell": {"a": 6.167}, "sites": [["Ti", "4a", 0, 0, 0], ["V", "4c", 0.25, 0.25, 0.25], ["Pt", "4d", 0.75, 0.75, 0.75], ["Zn", "4b", 0.5, 0.5, 0.5]], "relaxed_in": "r²SCAN", "starting_structure": "a calculated one from the Alexandria database"}, "values": {"plasma_frequency_eV": 0.37, "rms_fermi_velocity_1e5_m_per_s": 1.96, "resistivity_times_mean_free_path_1e-16_ohm_m2": 785, "spin_polarisation_of_current_percent": 100}, "ground_state": {"method": "r²SCAN", "program": "dft", "energy_above_hull_meV_per_atom": 0, "magnetic_order": "ferromagnetic"}, "notes_on_the_results": {"notes": ["The mean plasma frequency is 0.37 eV for the majority spin and 0.00 eV for the minority spin, which add in squares. In these sums the two spins have 0.02 and 0.00 states per eV and atom. With one relaxation time, the current's spin polarisation is 100%, in favour of the majority spin.", "In this method it has few carriers, whose number rests on a slight overlap of the bands, so these figures are only rough."]}, "run_times": {"this_property": ["r²SCAN single point with band energies, 3 runs (4 atoms, 16×16×16 k-mesh, spin-polarised): from 16 s (bands at 286 k-points) to 24 s (bands at 120 k-points) on 4 vCPUs (AMD EPYC), summing to 59 s.", "r²SCAN single point with band energies, 7 runs (4 atoms, 16×16×16 k-mesh, spin-polarised): from 9 s (bands at 320 k-points) to 16 s (bands at 952 k-points) on 16 vCPUs, summing to 91 s.", "BoltzTraP2, band interpolation and Boltzmann transport, 5 runs (4 atoms, 7 bands): from 5 s (56 irreducible k-points) to 57 s (1,903 irreducible k-points) on 4 vCPUs (AMD EPYC), summing to 86 s.", "Together these used 34 vCPU-minutes."]}}